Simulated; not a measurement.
{"formula": "Rb3IrO6", "space_group": "P4/mnc", "property": "electric field gradients and quadrupole couplings", "method": {"name": "r²SCAN", "program": "dft", "known_error": "These runs use the DFT code's usual PAW data, as the ground state did."}, "notes": ["The gradients are for atoms at rest. Vzz is the tensor's principal value of largest size. A coupling is the size of eQVzz/h, for the isotope's tabulated quadrupole moment Q (Stone, IAEA, INDC(NDS)-0833, 2021). A site's number counts its element's sites in the structure's order.", "Spin–orbit coupling is left out, which can move the gradients at and beside Ir. In our tests it moved some heavy elements' by next to nothing, and Bi's in Bi₂Se₃ by over half.", "The gradients are those of the magnetic state, whose order, uneven filling of the orbitals or slight distortion can give a site a gradient or an asymmetry that the structure's symmetry forbids. Where it makes a site's atoms differ, the largest is given. An NQR line leaves out the hyperfine field of that order, which would split it.", "The remaining notes are on the crystal's structure and ground state.", "Where the moments lie on non-metals, the gap in r²SCAN can be far narrower than a hybrid functional's.", "r²SCAN can choose the wrong magnetic order, or give one to a crystal that really has none."], "values": {"sites": {"Rb1": {"Vzz_1e21_V_per_m2": 0.38, "asymmetry": 0.0, "isotope": "87Rb", "quadrupole_coupling_size_MHz": 1.24, "highest_NQR_line_MHz": 0.618}, "Rb2": {"Vzz_1e21_V_per_m2": 4.19, "asymmetry": 0.77, "isotope": "87Rb", "quadrupole_coupling_size_MHz": 13.5, "highest_NQR_line_MHz": 7.4}, "Ir": {"Vzz_1e21_V_per_m2": 4.4, "asymmetry": 0.0, "Vzz_axis": "along c (towards a neighbouring O)", "isotope": "191Ir", "quadrupole_coupling_size_MHz": 86.8, "highest_NQR_line_MHz": 43.4}, "O1": {"Vzz_1e21_V_per_m2": 2.67, "asymmetry": 0.0, "isotope": "17O", "quadrupole_coupling_size_MHz": 1.65, "highest_NQR_line_MHz": 0.496}, "O2": {"Vzz_1e21_V_per_m2": 2.56, "asymmetry": 0.09, "isotope": "17O", "quadrupole_coupling_size_MHz": 1.58, "highest_NQR_line_MHz": 0.474}}}, "structure": {"cell": {"a": 6.337, "c": 9.214}, "sites": [["Rb", "2a", 0, 0, 0], ["Rb", "4d", 0, 0.5, 0.25], ["Ir", "2b", 0, 0, 0.5], ["O", "4e", 0, 0, 0.2997], ["O", "8h", 0.2466, 0.3565, 0]], "relaxed_in": "r²SCAN", "starting_structure": "a calculated one from the Alexandria database"}, "ground_state": {"method": "r²SCAN", "program": "dft", "energy_above_hull_meV_per_atom": 90, "magnetic_order": "antiferromagnetic"}, "notes_on_the_results": {"notes": ["By Löwdin's projections in the DFT code, Ir's d orbitals hold 6.30 electrons, and dxy + dx²−y² − (dxz + dyz)/2 − dz² is +0.05, with z along the axis of Vzz. These counts move charge from anions to cations, so they compare only between sites with like neighbours, and to about 0.03 electron. A positive imbalance makes Vzz more positive, but uneven p orbitals, which aren't counted, often outweigh it.", "The gradient at Ir is less sure than the known error says."]}, "run_times": {"this_property": ["r²SCAN single point with electric field gradients (20 atoms, 100 k-points, spin-polarised): 3.1 min on 4 vCPUs (Intel Xeon).", "r²SCAN single point (20 atoms, 100 k-points, spin-polarised): 52 s on 16 vCPUs (Intel Xeon).", "Together these used 26 vCPU-minutes."]}}